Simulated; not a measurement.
{"formula": "Th3Co3Sb4", "space_group": "I-43d", "property": "plasma frequency and Fermi velocity", "method": {"name": "r²SCAN", "program": "The DFT code and BoltzTraP2 26.3.1", "known_error": "In our tests on 28 metals, its plasma frequencies missed the measured ones by 13% in the median and were mostly too high, most of all in the magnets Fe and FeSn, at 1.7 and 2.6 times the measured."}, "notes": ["BoltzTraP2 interpolated the bands from 56 irreducible k-points. The sums over the Fermi surface are at 300 K, without spin–orbit coupling. The plasma frequency is Drude's, unscreened. All electrons are taken to have one mean free path λ, which isn't calculated. Correlations that make electrons heavier are left out.", "These are the figures of the magnetic order that is given, and can change much with that order.", "The remaining notes are on the crystal's structure and ground state.", "r²SCAN puts the magnetic metals Cr, Fe and Co too low in energy beside many of their compounds, so one that has been made can seem unstable, most of all where that element is among its competing phases.", "r²SCAN can give a metal moments that are too large, or that the real one lacks, and can choose the wrong order."], "structure": {"cell": {"a": 9.637}, "sites": [["Th", "12a", 0.375, 0, 0.25], ["Co", "12b", 0.875, 0, 0.25], ["Sb", "16c", 0.0768, 0.0768, 0.0768]], "relaxed_in": "r²SCAN", "starting_structure": "a measured one from the Crystallography Open Database"}, "values": {"plasma_frequency_eV": 0.94, "rms_fermi_velocity_1e5_m_per_s": 0.95, "resistivity_times_mean_free_path_1e-16_ohm_m2": 57.8, "spin_polarisation_of_current_percent": -100}, "ground_state": {"method": "r²SCAN", "program": "dft", "energy_above_hull_meV_per_atom": 67, "magnetic_order": "ferromagnetic"}, "notes_on_the_results": {"notes": ["The mean plasma frequency is 0.01 eV for the majority spin and 0.94 eV for the minority spin, which add in squares. In these sums the two spins have 0.00 and 0.85 states per eV and atom. With one relaxation time, the current's spin polarisation is 100%, in favour of the minority spin."]}, "run_times": {"this_property": ["r²SCAN single point with band energies, 5 runs (20 atoms, 6×6×6 k-mesh, spin-polarised): from 40 s (bands at 16 k-points) to 5.9 min (bands at 320 k-points) on 16 vCPUs (AMD EPYC), summing to 14 min.", "BoltzTraP2, band interpolation and Boltzmann transport, 3 runs (20 atoms): from 4 s (17 bands, 16 irreducible k-points) to 5 s (17 bands, 56 irreducible k-points) on 4 vCPUs (AMD EPYC), summing to 13 s.", "Together these used 3.7 vCPU-hours."]}}